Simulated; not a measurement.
{"formula": "LaFe2Co2B", "space_group": "Cmm2", "property": "magnetic ground state among collinear orders", "method": {"name": "r²SCAN", "program": "dft", "known_error": "On metals of V to Ni other than oxides and halides in our tests, it told rightly whether a magnet has a net moment or is an antiferromagnet in 82 of 96, made strong magnets' net moments 14% too large on average, and gave moments to 13 of 22 that have no magnetic order. Its competing phases and elements may have used any of our builds. Put on one zero, their energies agreed within 0.13 meV per atom in nine of ten, but about one magnetic run in fifty ended in another state."}, "notes": ["The moments are spins alone, and a site's is that within a sphere whose radius is about 0.4 of its atom's shortest bond.", "A label such as La1 counts that element's sites, in the structure's order.", "r²SCAN puts the magnetic metals Cr, Fe and Co too low in energy beside many of their compounds, so one that has been made can seem unstable, most of all where that element is among its competing phases.", "Plain r²SCAN's moments in the antiferromagnetic metals that we tested were about right where the measured ones are large, but 1 to 2 μB too high where those are about 2 μB or less. Plain r²SCAN also gives moments, small or large, to many metals that have no magnetic order."], "caution": "Some of these results are doubtful; see the notes after them.", "values": {"magnetic_order": "antiferromagnetic", "kind_of_order_is_decided_in_this_method": true, "net_moment_μB_per_formula_unit": 0.0, "site_moments_μB": {"La1": [0.29, -0.29], "Fe1": [2.45, -2.45], "Fe2": [2.92, -2.92], "Co1": [1.46, -1.46], "Co2": [1.63, -1.63], "Co3": [1.29, -1.29], "B": [0.05, -0.05]}, "list_of_orders": [{"order": "the ground state's order (spins opposed in none of the Co1–Fe2 pairs at 2.42 Å, none of the Co2–Fe2 pairs at 2.53 Å and all of the Co3–Fe1 pairs at 2.90 Å)", "energy_meV_per_magnetic_atom": -14.5}, {"order": "parallel spins (1.0 to 1.4 μB on Co)", "energy_meV_per_magnetic_atom": 0}, {"order": "spins opposed in none of the Co1–Fe2 pairs at 2.42 Å, all of the Co2–Fe2 pairs at 2.53 Å and all of the Co3–Fe1 pairs at 2.90 Å (0.5 to 1.4 μB on Co)", "energy_meV_per_magnetic_atom": 85}]}, "structure": {"cell": {"a": 5.292, "b": 8.953, "c": 6.903}, "sites": [["La", "2a", 0, 0, 0], ["La", "2a", 0, 0, 0.4867], ["Fe", "4c", 0.25, 0.25, 0.7097], ["Fe", "4e", 0, 0.3356, 1.0073], ["Co", "2b", 0, 0.5, 0.2861], ["Co", "2b", 0, 0.5, 0.7097], ["Co", "4c", 0.25, 0.25, 0.2898], ["B", "4e", 0, 0.3342, 0.4942]], "relaxed_in": "r²SCAN", "starting_structure": "a guess, made by putting other elements into another crystal's structure, and relaxing or resizing it with learned potentials"}, "ground_state": {"method": "r²SCAN", "program": "dft", "energy_above_hull_meV_per_atom": 175}, "notes_on_the_results": {"notes": ["By their coarse meshes of k-points, the list's energies can be several meV off.", "Spins are parallel out to 2.65 Å, and opposed in all of the Co3–Fe1 pairs at 2.90 Å and in all of the Co1–Co2 pairs at 2.92 Å. The spins form (001) layers 1.9 to 2.9 Å apart, three up and three down.", "This is the lowest state found from 60 collinear starts. The list's distances and energies, per Fe or Co atom, are from rougher runs with fewer k-points, on one structure close to the final one. With the two compared states relaxed and with the full k-points, this state lies 6.5 meV per Fe or Co atom below parallel spins. The list leaves out further states, from +162 up."]}}